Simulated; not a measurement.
{"formula": "Sc14ZrAl", "space_group": "Amm2", "property": "Bader charges", "method": {"name": "r²SCAN, with Bader's analysis of the density", "program": "our DFT code", "known_error": "In our tests on over 100 crystals, our DFT code's and VASP's mean charges of an element differed by 0.01 e in the median, and by about 0.3 e at most, in perchlorates, where our DFT code's match a calculation with all the electrons."}, "notes": ["Sites are numbered by element in the order of the structure's list, and are given only where an element's atoms differ by 0.05 e or more.", "A Bader charge is not an oxidation state: in a salt it's usually smaller, and in an alloy it also counts how the atoms share the space.", "Our own script averages the atoms' charges, and gives any maximum of the density on a bond between two like atoms of a non-metal or metalloid to those atoms.", "Electrons between the atoms, as in an electride, count as an atom's unless the density has a maximum there."], "caution": "The crystal's structure or ground state is in some doubt; see the notes after the results.", "structure": {"cell": {"a": 9.965, "b": 7.673, "c": 10.092}, "sites": [["Sc", "2a", 0, 0, 0], ["Sc", "2a", 0, 0, 0.4479], ["Sc", "4c", 0.2282, 0, 0.2203], ["Sc", "4c", 0.2794, 0, 0.6551], ["Sc", "4d", 0, 0.2032, 0.7203], ["Sc", "4e", 0.5, 0.2087, 0.1574], ["Sc", "8f", 0.2595, 0.2096, 0.9358], ["Zr", "2b", 0.5, 0, 0.4232], ["Al", "2b", 0.5, 0, 0.879]], "relaxed_in": "r²SCAN", "starting_structure": "a calculated one from the Alexandria database"}, "values": {"mean_charges_e": {"Sc": 0.42, "Zr": -2.75, "Al": -2.32}, "charges_of_unlike_sites_e": {"Sc1": -1.9, "Sc2": 0.69, "Sc3": 0.44, "Sc4": 0.67, "Sc5": 0.14, "Sc6": 0.75, "Sc7": 0.76}, "mean_basin_volumes_Å3": {"Sc": 21.1, "Zr": 47.1, "Al": 37.0}, "electrons_outside_the_atoms_per_formula_unit": 0.77}, "ground_state": {"method": "r²SCAN", "program": "our DFT code", "energy_above_hull_meV_per_atom": 72, "magnetic_order": "ferrimagnetic", "kind_of_order_is_decided_in_this_method": false}, "notes_on_the_results": {"notes": ["The density has maxima away from the nuclei, whose 0.77 electrons per formula unit belong to no atom.", "The remaining notes are on the crystal's structure and ground state.", "The magnetic order is undecided, since the lowest states are too close to rank with confidence. DFT often gives a metal weak moments that the real one lacks, so this one's may not be real."]}, "run_times": {"this_property": ["Our DFT code, r²SCAN single point with Bader charges (16 atoms, 240 k-points, spin-polarised): 2.8 min on 16 vCPUs (AMD EPYC)."]}}